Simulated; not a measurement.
{"formula": "Ac2MnScO6", "space_group": "P4/mmm", "property": "band gap", "method": {"name": "HSE06, without phonons or spin–orbit coupling", "program": "dft", "known_error": "In our tests HSE06 and r²SCAN disagreed on which magnets are half-metals, as on Co₂MnSi and Co₂FeSi, and we have no test of one spin's gap against measurement."}, "notes": ["HSE06 exaggerates a metal's splitting of the spins, and can make a half-metal of one that really has no such gap, or no moments.", "The calculation keeps the crystal's symmetry, so it could miss a gap that needs orbitals or charges to order, or atoms to pair.", "The remaining notes are on the crystal's structure and ground state.", "r²SCAN+U can choose the wrong magnetic order, or give one to a crystal that really has none."], "caution": "The crystal's structure or ground state is in some doubt; see the notes after the results.", "structure": {"cell": {"a": 4.064, "c": 7.962}, "sites": [["Mn", "1a", 0, 0, 0], ["Sc", "1b", 0, 0, 0.5], ["Ac", "2h", 0.5, 0.5, 0.243], ["O", "2e", 0, 0.5, 0.5], ["O", "2f", 0, 0.5, 0], ["O", "2g", 0, 0, 0.241]], "relaxed_in": "r²SCAN+U (U = 1.7 eV on Mn)", "starting_structure": "a calculated one from the Alexandria database"}, "values": {"band_gap_eV": 0.0, "gap_of_one_spin_eV": 4.96, "sizes_of_the_largest_moments_within_atomic_spheres_μB": {"Mn": 3.37}}, "ground_state": {"method": "r²SCAN+U", "program": "dft", "energy_above_hull_meV_per_atom": 49, "band_gap_eV": 0.0, "band_gap_with_spin_orbit_eV": 0.0, "magnetic_order": "ferromagnetic", "kind_of_order_is_decided_in_this_method": false}, "notes_on_the_results": {"notes": ["It is a half-metal in HSE06: the minority spin has a gap of 4.96 eV, with the Fermi level about 3.5 eV above the gap's lower edge.", "In r²SCAN+U it is a half-metal too.", "The remaining notes are on the crystal's structure and ground state.", "The Mn ions lie on a symmetry axis and, by a rough count from the net moment, may have their d level partly filled, and no run started from a Jahn–Teller distortion that alternates from ion to ion. So r²SCAN+U could have missed a gap that needs such a distortion, or an order of the orbitals or charges.", "The crystal comes out as a metal with its U, which suits insulators: a U favours moments, and an order of charges or orbitals that would open a gap can be missed."]}, "run_times": {"this_property": ["HSE06 single point with band energies, 2 runs (10 atoms, 128 k-points, bands at 3 k-points, spin-polarised): 80 to 84 s each on 16 vCPUs (Intel Xeon).", "PBEsol+U single point, 2 runs (10 atoms, 18 k-points, spin-polarised): 8 to 9 s each on 4 vCPUs (Intel Xeon).", "PBEsol+U search for the lowest filling of the orbitals (10 atoms, 18 k-points, spin-polarised, light settings): 6 s on 4 vCPUs (Intel Xeon).", "Together these used 45 vCPU-minutes."]}}